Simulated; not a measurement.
{"formula": "Ca2RhIrGe2", "space_group": "Ibam", "property": "orbital make-up of the electronic states", "method": {"name": "r²SCAN, with Löwdin's projections of the states", "program": "our DFT code", "known_error": "In our tests on 61 crystals, our DFT code and VASP agreed within 0.05 eV on a centre and 1 point on a share nine times in ten, but another choice of orbitals often changes a share by 10 to 60% of itself, and typically moves a centre by 0.1 eV, or by 0.3 for an early metal's d and 0.7 for a metal's p."}, "notes": ["Our DFT code projects the states on free atoms' orbitals, made orthogonal by Löwdin's method, and our own script averages over energy, so counts and shares are approximate.", "A shell's centre is the mean energy of the middle 80% of its filled states, over all its element's atoms, and its marks are the means around their 10% and 90% points. Its count includes its share of the bonds, so a formally empty shell has one too.", "Energies are from the Fermi level, and states are counted down to −12 eV, or −17 for Ge 4s and Ge 4p. A shell may have gaps between its marks, so its centre is a mean and needn't be a level. Weight in a distant band can pull a mark far out, and the centre too.", "Densities of states are of both spins, and are converged to about 5%, except beside narrow peaks and in dips. Those at the Fermi level are averaged over about 0.1 eV, so beside a steep edge they take in its tail.", "The rest of the states lies in shells that aren't named, such as most elements' outer s, or in no orbital, as between the atoms. Most metals' empty p shells aren't projected on, so their neighbours' counts and shares take in part of that weight.", "The empty d shell of Ca is projected on for the shares, and not for the counts.", "The d shell of Ca is wide enough to take in part of the neighbours' states, so its weight at the Fermi level can be too high.", "These states are calculated without spin–orbit coupling, which would split Ir 5d."], "structure": {"cell": {"a": 5.923, "b": 13.826, "c": 5.921}, "sites": [["Ca", "8j", 0.2474, 0.1615, 0], ["Rh", "4a", 0, 0, 0.25], ["Ir", "4b", 0.5, 0, 0.25], ["Ge", "8j", 0.2479, 0.4, 0]], "relaxed_in": "r²SCAN", "starting_structure": "a calculated one from the Alexandria database"}, "values": {"filled_shells": {"Rh 4d": {"electrons_per_atom": 8.5, "centre_eV": -2.95, "lower_mark_eV": -4.9, "upper_mark_eV": -1.5}, "Ir 5d": {"electrons_per_atom": 8.2, "centre_eV": -3.3, "lower_mark_eV": -5.5, "upper_mark_eV": -1.5}, "Ge 4s": {"electrons_per_atom": 1.5, "centre_eV": -9.28, "lower_mark_eV": -10.4, "upper_mark_eV": -4.1}, "Ge 4p": {"electrons_per_atom": 3.3, "centre_eV": -3.41, "lower_mark_eV": -5.4, "upper_mark_eV": -0.8}}, "states_at_the_fermi_level_per_eV_per_atom": 0.47, "mean_states_per_eV_per_atom_in_ranges_from_the_fermi_level": {"−1.5 to 0 eV": 0.35, "−0.3 to 0 eV": 0.46, "0 to 0.3 eV": 0.49, "0 to 1.5 eV": 0.62}, "shares_at_the_fermi_level_percent": {"Ca 3d": 35, "Ge 4p": 24, "Ir 5d": 13, "Rh 4d": 11, "Ge 4s": 3, "the rest": 15}, "states_at_the_fermi_level_per_eV_per_atom_of_its_element": {"Ca 3d": 0.49, "Rh 4d": 0.31, "Ir 5d": 0.36, "Ge 4s": 0.039, "Ge 4p": 0.34}}, "ground_state": {"method": "r²SCAN", "program": "our DFT code", "energy_above_hull_meV_per_atom": 31, "magnetic_order": "none"}, "notes_on_the_results": {"notes": ["Within 1.5 eV of the Fermi level the density of states, per eV and atom and averaged over about 0.1 eV, is highest (0.77) at +0.85 eV. Within 1.5 eV of the Fermi level it is lowest (0.12) at −0.95 eV."]}, "run_times": {"this_property": ["Our DFT code, r²SCAN single point with density of states, 2 runs (12 atoms, 7×7×7 k-mesh, 12×12×12 k-mesh for the density of states): 40 to 41 s each on 16 vCPUs (AMD EPYC).", "Of these, the runs added for the analysis of the shells (methods run: r²SCAN) used 11 vCPU-minutes.", "Of these, the runs added for the analysis of the Fermi level (methods run: r²SCAN) used 11 vCPU-minutes.", "A calculation may also rest on runs that weren't added for it."]}}